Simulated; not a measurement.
{"title": "Co-reactant's ligand exchange, on hydroxylated bixbyite In₂O₃(111), with 3.4 bridging OH per nm²: first In(acac)₃ binds at O–H and loses acac as Hacac; and in this step H₂O replaces the grafted group's acac with OH, releasing Hacac", "sort": "co-reactant's ligand exchange", "process": "Steps of this sort occur in a co-reactant's half-cycle of atomic layer deposition. These molecules and this surface are one of many combinations that were calculated for comparison, and need not be a working process.", "equation": "O–In(acac)₂* + H₂O → O–In(OH)(acac)* + Hacac", "notation": "A star marks what is bound to the surface. The atoms before a grafted atom count the surface's hydrogens that its ligands have taken, and it may be bonded to more. acac is acetylacetonato.", "surface": "hydroxylated bixbyite In₂O₃(111), with 3.4 bridging OH per nm², carrying the product of O–H* + In(acac)₃ → O–In(acac)₂* + Hacac. Its In atom is bonded to one O and one OH of the face's own", "molecules": ["In(acac)₃, tris(acetylacetonato)indium", "H₂O, water", "Hacac, acetylacetone (enol)"], "series": [{"series": "on several surfaces: first In(acac)₃ binds at X–H and loses acac as Hacac; and in this step H₂O replaces the grafted group's acac with OH, releasing Hacac", "what_changes": "the surface", "here": "hydroxylated bixbyite In₂O₃(111), with 3.4 bridging OH per nm²"}, {"series": "on hydroxylated bixbyite In₂O₃(111), with 3.4 bridging OH per nm²: first InL₃ binds at O–H and loses L as HL; and in this step H₂O replaces the grafted group's L with OH, releasing HL", "what_changes": "the ligand L", "here": "acac"}], "method": {"slab": "The slab was cut from the bulk crystal, with 3 trilayers, of which the lowest is held. Water was split on it, at places that were sought with the learned potential PET-MAD and ranked in r²SCAN+rVV10. Its back has the same ending, which is held too. The cell has r²SCAN+rVV10's own lattice constants. For this record DFT relaxed all but the 49 held atoms of the slab's 166 (In₄₉C₁₀H₂₅O₈₂), in a periodic cell of 14.32 by 14.32 Å at 120° (1.78 nm²) that is 27.5 Å high.", "dft": "Plane-wave PAW DFT in our DFT code, with a cutoff of 540 eV (around which the plane waves fade out), the Γ point alone, Gaussian smearing of 0.01 eV and a dipole correction. Each gas is one molecule in a box, at the same cutoff. Structures were converged on r²SCAN+rVV10's own forces, to 0.03 eV/Å unless a doubt says otherwise, by our optimiser, in which a learned potential only chooses the next point. Each energy is then a single point with a search for lower electronic states, magnetic ones included. The values in HSE06-D3(BJ), rev-vdW-DF2 and RPBE are such single points on r²SCAN+rVV10's structures, and not those methods' own minima or saddles. RPBE has no dispersion term, so can put a state that dispersion binds, as it does a large adsorbed molecule, far too high.", "search": "Paths were searched with the potential PET-MAD (PET-MAD-S 1.6, learned from r²SCAN without spin), with D3(BJ) added. From 12 choices of reacting atoms it relaxed 265 poses with the bonds half made, tried to climb from 43 of them to saddles, and drove the bonds from 20 other starts, and found 5 paths, repeats included. The choices were of these sorts: at the grafted In, with the molecule's hydrogen going straight to the acac; at the grafted In, with the molecule's proton passed on by an OH bonded to three In; at the grafted In, with the molecule's proton passed on by an OH bonded to two In. A second learned potential made 189 further searches for saddles and relaxed 200 poses of the adsorbed gas. The path that is given began as the second potential's proposal. 4 of the lowest paths were then tried in DFT. Each saddle has a negative curvature in DFT, and was followed down on both sides. A lower path, or another reaction altogether, may exist. Any barrier between the gas and the path's start wasn't searched for in DFT.", "zero_point_terms": "They are harmonic, from the vibrations of 13 atoms at and around the reacting bonds, with all the others held. Each is for r²SCAN+rVV10's own states, and needn't suit a method whose value is between others. None is given for a value whose free molecule isn't wholly among those atoms.", "warnings": "The optimiser's points go through the program's interface for dynamics, which can warn of a trajectory's energy whenever the search jumps to an unrelated structure. A real change of electronic state at a given structure shows against its single point, and is then listed as a doubt."}, "known_errors": ["This sort of step missed our check against measurements. Against 4 measured apparent activation energies, of silanes with silica's OH and of water with Al–CH₃, with zero-point terms added, r²SCAN+rVV10 was off by 0.27 eV on average (31% of their mean size), and too low in 2. On the same structures the error was 0.26 eV (30%) in HSE06-D3(BJ), 0.28 eV (33%) in rev-vdW-DF2, 0.48 eV (56%) in RPBE. Of 5 differences over 0.3 eV between those cases, r²SCAN+rVV10 had the right sign in 3, and was off by 0.45 eV (55%) on average. One reference was measured in supercritical CO₂, and one is our slope through two measured rates. No barrier of a metal precursor, or on a nitride, was checked. As a rough test of energies, one molecule's ligand exchanges in r²SCAN+rVV10 released this share of a whole cycle's measured heat, which includes the film's condensation: 72% for Al₂O₃.", "In 97 random steps of this kind, searched with one potential, a second search with twice the tries found a path more than 0.1 eV lower, or one with no barrier, in 16, where barriers averaged 0.9 eV. Three slower ones hadn't ended, and neither search can find a mechanism that wasn't among its routes.", "On our structures, mostly of non-metals, VASP's single points repeated 133 of r²SCAN+rVV10's barriers to 0.008 eV on average (1% of their mean size), and 159 reaction energies to 0.012 eV (1%). A finer k-mesh moved such values by under 0.01 eV on average (under 1%), and by 0.17 eV at most.", "Energies are electronic ones, extrapolated to no smearing, with no zero-point, thermal or entropy terms and no spin–orbit coupling. They hold for this slab and coverage, and the slab's size wasn't varied for this case."], "doubts": ["Some of these results are doubtful; see the notes after them."], "reacting_bonds": {"site_and_mechanism": "at the grafted In, with the molecule's hydrogen going straight to the acac", "bonds_to_form": ["H168–O159", "In138–O167"], "bonds_to_break": ["O167–H168"], "bonds_free_to_break_or_stay": ["In138–O155", "In138–O159"]}, "outcome": "Two saddles were found on the path. The path's largest rise is from the adsorbed complex to the products apart.", "values": [{"quantity": "barrier", "definition": "The energy of saddle 1 less that of the adsorbed complex. It's the path's largest rise from a minimum to a later saddle. The path itself starts 0.74 eV above the latter, and no barrier between those two was calculated.", "eV": {"r²SCAN+rVV10": 1.44, "HSE06-D3(BJ)": 1.38, "rev-vdW-DF2": 1.34, "RPBE": 1.23}, "agreement": "The slab's 3 methods with dispersion span 0.10 eV, or 7% of r²SCAN+rVV10's value.", "zero_point_term_to_add_eV": {"r²SCAN+rVV10": -0.05}}, {"quantity": "saddle's energy from the gas", "definition": "The energy of saddle 1 less that of the reactants apart. It's negative where the saddle lies below the gas's level.", "eV": {"r²SCAN+rVV10": 0.13, "HSE06-D3(BJ)": 0.18, "rev-vdW-DF2": 0.23, "RPBE": 0.7}, "agreement": "The slab's 3 methods with dispersion agree on the sign, and span 0.10 eV, or 77% of r²SCAN+rVV10's value. RPBE, without dispersion, has the same sign as r²SCAN+rVV10.", "zero_point_term_to_add_eV": {"r²SCAN+rVV10": 0.08}}, {"quantity": "reverse barrier", "definition": "The energy of saddle 1 less that of the path's end. It's the largest such rise on the way back from the path's end.", "eV": {"r²SCAN+rVV10": 0.38, "HSE06-D3(BJ)": 0.35, "rev-vdW-DF2": 0.46, "RPBE": 0.4}, "agreement": "The slab's 3 methods with dispersion span 0.11 eV, or 29% of r²SCAN+rVV10's value.", "zero_point_term_to_add_eV": {"r²SCAN+rVV10": -0.02}}, {"quantity": "largest rise", "definition": "Each method's own largest rise from one state to a later one, between the reactants and the products, among the states that it calculated. In r²SCAN+rVV10 it's from the adsorbed complex to the products apart.", "eV": {"r²SCAN+rVV10": 2.57, "HSE06-D3(BJ)": 2.48, "rev-vdW-DF2": 2.13, "RPBE": 1.23}, "agreement": "The slab's 3 methods with dispersion span 0.44 eV, or 17% of r²SCAN+rVV10's value."}, {"quantity": "adsorption energy", "definition": "The energy of the adsorbed complex less that of the reactants apart. It's negative where the gas binds, before it reacts. Only places near the reacting sites were searched.", "eV": {"r²SCAN+rVV10": -1.31, "HSE06-D3(BJ)": -1.2, "rev-vdW-DF2": -1.11, "RPBE": -0.53}, "agreement": "The slab's 3 methods with dispersion agree on the sign, and span 0.20 eV, or 15% of r²SCAN+rVV10's value. RPBE, without dispersion, has the same sign as r²SCAN+rVV10.", "zero_point_term_to_add_eV": {"r²SCAN+rVV10": 0.13}}, {"quantity": "reaction energy", "definition": "The energy of the products apart less that of the reactants apart. It's negative where the step releases energy. The surface after was relaxed from this path's end, and may not be in its lowest form.", "eV": {"r²SCAN+rVV10": 1.27, "HSE06-D3(BJ)": 1.28, "rev-vdW-DF2": 1.02, "RPBE": 0.29}, "agreement": "The slab's 3 methods with dispersion agree on the sign, and span 0.26 eV, or 20% of r²SCAN+rVV10's value. RPBE, without dispersion, has the same sign as r²SCAN+rVV10."}, {"quantity": "reaction energy to the lowest product found", "definition": "The same equation's energy, to the lowest product of a separate search over sites and conformers, which a learned potential proposed and DFT relaxed. No path to that product was calculated. This case's series take this value. Its route or site, before it relaxed: at the grafted In, with the molecule's proton passed on by an OH bonded to three In. In it O127 is bonded to H168, In117, In108 and In107; In138 is bonded to O167, O128, O155, O159 and O130; O167 is bonded to H169 and In138; H168 is bonded to O127.", "eV": {"r²SCAN+rVV10": 1.05, "HSE06-D3(BJ)": 1.04, "rev-vdW-DF2": 0.83, "RPBE": 0.26}, "agreement": "The slab's 3 methods with dispersion agree on the sign, and span 0.22 eV, or 21% of r²SCAN+rVV10's value. RPBE, without dispersion, has the same sign as r²SCAN+rVV10."}, {"quantity": "reaction energy before anything leaves", "definition": "The energy of the path's end less that of the reactants apart.", "eV": {"r²SCAN+rVV10": -0.25, "HSE06-D3(BJ)": -0.17, "rev-vdW-DF2": -0.23, "RPBE": 0.3}, "agreement": "The slab's 3 methods with dispersion agree on the sign, and span 0.08 eV, or 32% of r²SCAN+rVV10's value. RPBE, without dispersion, has the opposite sign to r²SCAN+rVV10.", "zero_point_term_to_add_eV": {"r²SCAN+rVV10": 0.1}}, {"quantity": "desorption energy of what leaves", "definition": "The energy of the products apart less that of the path's end. It includes the surface's relaxation afterwards, and no barrier to it was searched for.", "eV": {"r²SCAN+rVV10": 1.52, "HSE06-D3(BJ)": 1.45, "rev-vdW-DF2": 1.25, "RPBE": -0.01}, "agreement": "The slab's 3 methods with dispersion agree on the sign, and span 0.27 eV, or 18% of r²SCAN+rVV10's value."}], "notes": ["No rate is given, since the barrier or the vibrations that were calculated don't support one."], "states": {"about": "All of these are r²SCAN+rVV10's, unless a key names another method. An atom's number is its place in the cell, and a bonded neighbour is any atom within about 1.3 times the sum of the covalent radii, which at a saddle can be a mere contact. Energies count from the surface before the step, with any arriving gas far away. An imaginary wavenumber is from DFT's curvature along a direction that the optimiser's model gave, so its size is a lower limit. Stiff vibrations are the harmonic ones above 1300 cm⁻¹, of the atoms around the reacting bonds alone. A slab's gap and edges are those of the whole thin slab at its k-points, surface states and underside included, so they aren't the material's own. Where a molecule has no bound empty level, its LUMO is a state of its box. The dipole is the whole cell's, and is positive where its positive end is on top.", "in_order": [{"state": "the surface before the step", "is": "a minimum", "lengths_Å": {"In138–O155": 2.13, "In138–O159": 2.18}, "stiff_vibrations_per_cm": [1402, 1555, 3798], "bonded_neighbours_Å": {"In138": "O128 2.09, O155 2.13, O145 2.15, O159 2.18, O130 2.19, O141 2.20", "O155": "C154 1.27, In138 2.13", "O159": "C157 1.28, In138 2.18"}, "bader_charges_e": {"In138": 2.05, "O155": -1.23, "O159": -1.25}, "gap_eV": {"r²SCAN+rVV10": 1.59, "HSE06-D3(BJ)": 2.39}, "band_edges_from_the_vacuum_eV": {"r²SCAN+rVV10": {"highest_filled": -5.56, "lowest_empty": -3.97}, "HSE06-D3(BJ)": {"highest_filled": -6.06, "lowest_empty": -3.68}}, "dipole_e_Å": 0.02}, {"state": "the arriving gas", "is": "a molecule of H₂O", "lengths_Å": {"O167–H168": 0.96}, "stiff_vibrations_per_cm": [1642, 3811, 3913], "bonded_neighbours_Å": {"O167": "H168 0.96, H169 0.96", "H168": "O167 0.96"}, "bader_charges_e": {"O167": -1.13, "H168": 0.57}, "homo_lumo_gap_eV": {"r²SCAN+rVV10": 7.22, "HSE06-D3(BJ)": 7.97}}, {"state": "the adsorbed complex", "is": "a minimum off the path, the lowest that was found with the gas whole, which may lie at another site", "energy_eV": -1.31, "lengths_Å": {"O167–H168": 0.99, "O167–In104": 2.28, "H168–O130": 1.72}, "stiff_vibrations_per_cm": [1395, 1543, 1687, 3255, 3555, 3783], "bonded_neighbours_Å": {"In104": "O99 2.13, O119 2.14, O101 2.20, O96 2.21, O80 2.24, O167 2.28", "O130": "H137 0.96, In138 2.23, In115 2.24", "O167": "H169 0.98, H168 0.99, In104 2.28", "H168": "O167 0.99"}, "bader_charges_e": {"In104": 1.96, "O130": -1.25, "O167": -1.24, "H168": 0.64, "sum over the atoms from the gas": 0.02}, "gap_eV": {"r²SCAN+rVV10": 1.72, "HSE06-D3(BJ)": 2.62}, "dipole_e_Å": 0.23, "other_bonds_since_the_reactants": "In104–O167 formed"}, {"state": "the path's start", "is": "a minimum", "energy_eV": -0.56, "lengths_Å": {"H168–O159": 1.74, "In138–O167": 3.76, "O167–H168": 0.98, "In138–O155": 2.14, "In138–O159": 2.16}}, {"state": "saddle 1", "is": "a saddle", "energy_eV": 0.13, "lengths_Å": {"H168–O159": 1.49, "In138–O167": 2.31, "O167–H168": 1.01, "In138–O155": 2.1, "In138–O159": 3.12}, "angles_deg": {"O167–H168–O159": 158, "In138–O159–H168": 55, "H168–O167–In138": 94, "O155–In138–O167": 116, "O159–In138–O167": 51}, "imaginary_wavenumber_per_cm": 85, "stiff_vibrations_per_cm": [1443, 1584, 1606, 2971, 3789, 3825], "bonded_neighbours_Å": {"In138": "O128 2.07, O155 2.10, O145 2.14, O130 2.17, O141 2.27, O167 2.31", "O155": "C154 1.28, In138 2.10", "O159": "C157 1.25", "O167": "H169 0.96, H168 1.01, In138 2.31", "H168": "O167 1.01"}, "bader_charges_e": {"In138": 2.05, "O155": -1.27, "O159": -1.29, "O167": -1.23, "H168": 0.68}, "gap_eV": {"r²SCAN+rVV10": 1.17, "HSE06-D3(BJ)": 1.89}, "dipole_e_Å": 0.07}, {"state": "intermediate 1", "is": "a minimum", "energy_eV": -0.2, "lengths_Å": {"H168–O159": 1.44, "In138–O167": 2.25, "O167–H168": 1.06, "In138–O155": 2.09, "In138–O159": 4.0}}, {"state": "saddle 2", "is": "a saddle", "energy_eV": -0.12, "lengths_Å": {"H168–O159": 1.16, "In138–O167": 2.16, "O167–H168": 1.26, "In138–O155": 2.12, "In138–O159": 3.92}, "angles_deg": {"O167–H168–O159": 165, "In138–O159–H168": 22, "H168–O167–In138": 111, "O155–In138–O167": 82, "O159–In138–O167": 33}, "imaginary_wavenumber_per_cm": 269, "stiff_vibrations_per_cm": [1443, 1454, 1572, 1610, 3793, 3831], "bonded_neighbours_Å": {"In138": "O128 2.08, O155 2.12, O145 2.14, O167 2.16, O130 2.19, O141 2.21", "O155": "C154 1.26, In138 2.12", "O159": "H168 1.16, C157 1.29", "O167": "H169 0.96, In138 2.16", "H168": "O159 1.16"}, "bader_charges_e": {"In138": 2.07, "O155": -1.28, "O159": -1.24, "O167": -1.23, "H168": 0.66}, "gap_eV": {"r²SCAN+rVV10": 1.62, "HSE06-D3(BJ)": 2.42}, "dipole_e_Å": 0.2}, {"state": "the path's end", "is": "a minimum", "energy_eV": -0.25, "lengths_Å": {"H168–O159": 1.0, "In138–O167": 2.09, "O167–H168": 2.82, "In138–O155": 2.21, "In138–O159": 4.31}, "stiff_vibrations_per_cm": [1354, 1499, 1538, 3177, 3783, 3845], "bonded_neighbours_Å": {"In138": "O167 2.09, O128 2.09, O145 2.16, O155 2.21, O141 2.22, O130 2.23", "O155": "C154 1.27, In138 2.21", "O159": "H168 1.00, C157 1.31", "O167": "H169 0.96, In138 2.09", "H168": "O159 1.00"}, "bader_charges_e": {"In138": 2.03, "O155": -1.25, "O159": -1.19, "O167": -1.24, "H168": 0.66}, "gap_eV": {"r²SCAN+rVV10": 1.72, "HSE06-D3(BJ)": 2.7}, "dipole_e_Å": 0.14}, {"state": "the surface after the step", "is": "a minimum", "lengths_Å": {"In138–O167": 2.05}, "stiff_vibrations_per_cm": [3790, 3841], "bonded_neighbours_Å": {"In138": "O167 2.05, O128 2.07, O145 2.14, O141 2.16, O130 2.18", "O167": "H169 0.96, In138 2.05"}, "bader_charges_e": {"In138": 1.98, "O167": -1.22}, "gap_eV": {"r²SCAN+rVV10": 1.69, "HSE06-D3(BJ)": 2.67}, "band_edges_from_the_vacuum_eV": {"r²SCAN+rVV10": {"highest_filled": -5.61, "lowest_empty": -3.91}, "HSE06-D3(BJ)": {"highest_filled": -6.29, "lowest_empty": -3.61}}, "dipole_e_Å": 0.08}, {"state": "the leaving gas", "is": "a molecule of C₅H₈O₂", "lengths_Å": {"H168–O159": 1.03}, "stiff_vibrations_per_cm": [1335, 1554, 1633, 2594], "bonded_neighbours_Å": {"O155": "C154 1.25", "O159": "H168 1.03, C157 1.31", "H168": "O159 1.03"}, "bader_charges_e": {"O155": -1.2, "O159": -1.2, "H168": 0.64}, "homo_lumo_gap_eV": {"r²SCAN+rVV10": 4.08, "HSE06-D3(BJ)": 4.95}}]}, "structures": {"about": "Positions in Å of the reacting groups and the atoms that hold them, with the vacuum along +z. The slab is periodic in its plane, so two bonded atoms may be printed a cell apart. The minima and saddles are r²SCAN+rVV10's.", "the path's start": "O128 5.52 11.39 15.32; O130 3.08 12.33 16.43; In138 4.80 11.39 17.30; O141 5.84 13.37 17.66; O145 4.20 11.73 19.33; C153 2.78 7.48 17.78; C154 3.91 8.46 17.71; O155 3.58 9.63 17.35; C156 5.20 8.04 18.06; C157 6.35 8.82 18.12; C158 7.67 8.16 18.38; O159 6.40 10.09 17.95; H160 3.11 6.49 18.10; H161 2.03 7.86 18.48; H162 2.30 7.41 16.80; H163 5.32 6.98 18.27; H164 7.56 7.16 18.79; H165 8.28 8.78 19.04; H166 8.19 8.08 17.41; O167 8.48 11.82 17.98; H168 7.80 11.11 18.08; H169 7.97 12.63 18.08", "saddle 1": "O128 5.59 11.38 15.32; O130 3.21 12.22 16.48; In138 5.08 11.50 17.32; O141 5.64 13.69 17.53; O145 4.64 11.82 19.39; C153 2.73 7.78 17.82; C154 4.11 8.39 17.76; O155 4.11 9.64 17.54; C156 5.20 7.55 17.91; C157 6.56 7.92 17.93; C158 7.60 6.82 17.95; O159 6.98 9.10 17.95; H160 2.74 6.76 18.20; H161 2.09 8.41 18.44; H162 2.30 7.77 16.81; H163 4.99 6.49 17.97; H164 7.17 5.82 17.83; H165 8.15 6.86 18.89; H166 8.32 7.00 17.15; O167 7.31 11.53 17.88; H168 7.36 10.54 18.05; H169 7.38 11.98 18.73", "saddle 2": "O128 5.59 11.42 15.26; O130 3.26 12.03 16.49; In138 5.22 11.52 17.30; O141 5.72 13.65 17.59; O145 4.48 11.70 19.30; C153 3.60 7.63 17.94; C154 4.98 8.22 17.80; O155 5.09 9.40 17.38; C156 6.08 7.40 18.12; C157 7.44 7.68 18.04; C158 8.40 6.54 18.19; O159 8.01 8.81 17.82; H160 3.52 6.74 17.32; H161 3.43 7.34 18.98; H162 2.86 8.36 17.63; H163 5.83 6.37 18.37; H164 7.95 5.68 18.69; H165 9.29 6.87 18.74; H166 8.73 6.20 17.20; O167 7.28 11.10 17.81; H168 7.51 9.86 17.83; H169 7.53 11.47 18.66", "the path's end": "O128 5.59 11.40 15.23; O130 3.33 11.98 16.50; In138 5.37 11.58 17.31; O141 5.63 13.77 17.58; O145 4.49 11.72 19.27; C153 3.01 8.72 17.70; C154 4.47 8.43 17.63; O155 5.30 9.39 17.57; C156 4.95 7.10 17.73; C157 6.30 6.81 17.85; C158 6.82 5.43 17.98; O159 7.23 7.73 17.87; H160 2.42 7.88 17.31; H161 2.74 8.88 18.75; H162 2.79 9.64 17.15; H163 4.25 6.28 17.72; H164 6.04 4.69 17.85; H165 7.29 5.31 18.96; H166 7.60 5.25 17.23; O167 7.42 11.35 17.59; H168 6.79 8.61 17.69; H169 7.74 11.81 18.37"}, "notes_on_the_results": {"doubts": ["The path's start lies 0.74 eV above the adsorbed complex. No path up to it was converged, so a higher saddle may lie there. Or a much easier way may start from that complex.", "Another proposed path, which might be lower, came to nothing in DFT. It reacted in another way first.", "In the adsorbed complex, from which the barrier counts, the gas is bonded to In104 and not to the reacting site. It binds there by 1.31 eV in r²SCAN+rVV10, so much of that value may be its release, and not the reaction's own barrier."]}, "run_times": ["search for the lowest product with the learned potential PET-MAD and D3(BJ), 2 runs (169 to 181 atoms): 795 to 1,166 s each on 16 vCPUs (AMD EPYC).", "first guesses at the step's saddles with the learned potential PET-MAD and D3(BJ), 2 runs (169 to 181 atoms): 912 to 1,135 s each on 16 vCPUs (AMD EPYC).", "relaxations with a learned potential, and not DFT, 3 runs (154 to 169 atoms): 31 to 101 s each on one shared H100.", "checks of the proposed structures with the learned potential PET-MAD and D3(BJ), 3 runs (169 to 181 atoms): 159 to 666 s each on 8 vCPUs (AMD EPYC, Intel Xeon).", "r²SCAN+rVV10 relaxation in our DFT code, with the learned potential PET-MAD choosing the steps, 16 runs (138 to 169 atoms): 70 to 301 s each on 16 vCPUs (AMD EPYC, Intel Xeon).", "r²SCAN+rVV10 single point in our DFT code, with a search for lower electronic states, 21 runs (138 to 169 atoms): 74 to 238 s each on 16 vCPUs (AMD EPYC, Intel Xeon, Intel Xeon 6975P-C).", "r²SCAN+rVV10 relaxation of a molecule in our DFT code, with the learned potential PET-MAD choosing the steps (43 atoms): 58 s on 16 vCPUs (AMD EPYC).", "r²SCAN+rVV10 single point of a molecule in our DFT code, with a search for lower electronic states (43 atoms): 44 s on 16 vCPUs (AMD EPYC).", "search for the step's paths with the learned potential PET-MAD and D3(BJ) (169 atoms): 14,275 s on 16 vCPUs (Intel Xeon).", "searches for saddles and their ends with a learned potential, and not DFT, 3 runs (169 atoms): 35 to 630 s each on one shared H100.", "turning groups about their bonds, with no energies: 3 s on 4 vCPUs (Intel Xeon).", "r²SCAN+rVV10 relaxation of a molecule in our DFT code, with the learned potential PET-MAD choosing the steps, 3 runs (3 to 15 atoms): 12 to 87 s each on 8 vCPUs (AMD EPYC, Intel Xeon).", "r²SCAN+rVV10 single point of a molecule in our DFT code, with a search for lower electronic states, 3 runs (3 to 15 atoms): 15 to 130 s each on 8 vCPUs (AMD EPYC, Intel Xeon).", "r²SCAN+rVV10 search for saddles and their ends in our DFT code, with the learned potential PET-MAD choosing the steps, 3 runs (169 atoms): 931 to 2,560 s each on 16 vCPUs (AMD EPYC, Intel Xeon).", "rev-vdW-DF2 single point in our DFT code, with a search for lower electronic states, 2 runs (154 to 166 atoms): 74 to 109 s each on 16 vCPUs (AMD EPYC, Intel Xeon 6975P-C).", "RPBE single point in our DFT code, with a search for lower electronic states, 2 runs (154 to 166 atoms): 50 to 81 s each on 16 vCPUs (AMD EPYC, Intel Xeon 6975P-C).", "HSE06-D3(BJ) single point in our DFT code, with a search for lower electronic states (154 atoms): 20 s on one H100.", "ωB97M-V single point in our DFT code, with a search for lower electronic states (154 atoms): 42 s on one H100.", "rev-vdW-DF2 single point of a molecule in our DFT code, with a search for lower electronic states, 2 runs (3 to 15 atoms): 11 to 73 s each on 8 vCPUs (AMD EPYC, Intel Xeon).", "RPBE single point of a molecule in our DFT code, with a search for lower electronic states, 2 runs (3 to 15 atoms): 6 to 45 s each on 8 vCPUs (AMD EPYC, Intel Xeon).", "HSE06-D3(BJ) single point of a molecule in our DFT code, with a search for lower electronic states, 2 runs (3 to 15 atoms): 12 to 38 s each on 8 vCPUs (AMD EPYC, AMD EPYC 9755).", "HSE06-D3(BJ) single point in our DFT code, with a search for lower electronic states (166 atoms): 670 s on 16 vCPUs (Intel Xeon 6975P-C).", "rev-vdW-DF2 single points on 5 structures in our DFT code, with a search for lower electronic states (169 atoms): 480 s on 16 vCPUs (AMD EPYC).", "RPBE single points on 5 structures in our DFT code, with a search for lower electronic states (169 atoms): 272 s on 16 vCPUs (AMD EPYC).", "HSE06-D3(BJ) single points on 5 structures in our DFT code, with a search for lower electronic states (169 atoms): 91 s on one H100.", "r²SCAN+rVV10 force constants by finite differences in our DFT code, 6 runs (154 to 169 atoms): 790 to 2,562 s each on 16 vCPUs (AMD EPYC, Intel Xeon).", "r²SCAN+rVV10 force constants by finite differences in our DFT code, 2 runs (3 to 15 atoms): 35 to 315 s each on 8 vCPUs (AMD EPYC, Intel Xeon)."]}